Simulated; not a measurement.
{"film": "amorphous ZnSnO₃", "guest": "Pb", "charge": "+2", "method": "Plane-wave PAW DFT in our DFT code, at Γ, in fixed periodic cells with one added atom of the guest. Many starts were proposed by a learned potential, and r²SCAN found every structure here, with a cutoff of 330 eV, coarse grids and a held total spin. Energies are single points at those structures, with a free spin and the program's search for lower electronic states, in r²SCAN, r²SCAN+rVV10 and PBEsol at 570 eV, and in HSE06 and DD-PBE0 at 510 eV. (The cutoffs are smooth, and the program's warnings quote their upper ends, 10% higher.) Another method may prefer another site, spin or path than r²SCAN's. DD-PBE0 is PBE0 with 1/ε∞ of exact exchange, here 0.24. A full shell with a wide gap was tested for a magnetic state only in r²SCAN. There is no spin–orbit coupling, and no thermal or zero-point term. A cell's highest filled and lowest empty Kohn–Sham levels are given where they lie at the guest, shifted for its images, which can put them outside the gap.", "cells": "The film is modelled by 6 periodic cells, with no surface, which were chosen from 8 for a low energy and a wide gap. First the learned potential PET-MAD-S 1.6 quenched them from the melt at a median rate of about 60 K/ps, with springs to keep hot anions from pairing. r²SCAN, in an earlier build of our DFT code, then aged each by keeping whichever of over 100 local disturbances lowered it, and r²SCAN+rVV10 relaxed it to zero stress. This record uses 2 of them.", "check_against_measurements": "This film and charge haven't been checked. In the method's main check, which it missed, singly charged ions' barriers in SiO₂ and As₂Se₃ were about a quarter too low. Six looser comparisons were from 56% too low to 31% too high, and four disputed or doubtful measurements were missed by factors of 2 to 9.", "known_errors": "Cells' barriers scatter by a median 21% of their mean. A missed chain leaves a barrier too high, and a missed site too low. Searched twice as hard from another seed, 11 barriers under 2.8 eV moved by a mean of 7% (37% at worst). Higher ones are usually too high: 11 moved by a mean of 12% (39% at worst), mostly downwards. The RPA, at r²SCAN's structures, differed from 113 full shells' barriers by a mean of 4%, and VASP's r²SCAN from 14 barriers by 1%. In cells four times as large, 9 barriers at charge +1 moved by a mean of 1.4%, and 3 other saddles weren't found again. Real films have rarer and deeper traps, and other defects, than a few small cells do.", "film_alone": {"atoms_in_a_cell": {"O": 63, "Sn": 21, "Zn": 21}, "density_g_per_cm3": 6.42, "r²SCAN_permittivity_at_Γ_as_a_median_of_three_cells": {"static": 15.03, "optical": 4.12}, "gap_at_Γ_eV": {"r²SCAN": 1.27, "r²SCAN+rVV10": 1.23, "PBEsol": 0.72, "HSE06": 2.41, "DD-PBE0": 3.04}}, "definitions": "A cell's barrier is the highest top on the lowest chain of hops found that takes the guest from its lowest site to a site at least 10 Å away, and counts from the lowest site. The search, in r²SCAN, pulled the guest from the low sites in many directions, ran elastic bands between some of them, converged the saddles that mattered, and relaxed to both sides of each. The other methods were run only at the first site and r²SCAN's one or two highest tops, so they can miss their own highest. It's that atom's own barrier, with no field and no other defect. The charge is the whole cell's, and the barrier has no correction for its images. The film's strain energy is that of its atoms as they stand, with the guest taken away, over the untouched film. Its lasting change compares the last site with the first, each emptied and relaxed. Two of the film's atoms count as bonded up to 0.33 Å over their covalent radii's sum, unless both are Si, Ge, B or P and they share two or more N, O or C neighbours. A bond is listed as broken or made only if their distance also changes by over 0.5 Å, and a metal's contacts with metals, Si or Ge aren't listed.", "this_charge's_mean_energy_over_the_stablest_at_mid-gap_eV": {"r²SCAN": 0.0, "HSE06": 0.0}, "methods_spread_percent_of_r²SCAN's": 13, "methods_agree_on_the_cells'_order": true, "rates": {"about": "log₁₀ of the rate a second of such a move, from each method's mean barrier, with an assumed prefactor of 10¹³ a second, no field, and the film and the charge unchanged. An error of 0.2 eV is 1.5 powers of ten at 400 °C.", "100 °C": {"r²SCAN": -33.6, "r²SCAN+rVV10": -33.5, "PBEsol": -29.7, "HSE06": -35.5, "DD-PBE0": -35.8, "r²SCAN's_slowest_and_fastest_cells": [-34.8, -32.3]}, "400 °C": {"r²SCAN": -12.8, "r²SCAN+rVV10": -12.8, "PBEsol": -10.7, "HSE06": -13.9, "DD-PBE0": -14.0, "r²SCAN's_slowest_and_fastest_cells": [-13.5, -12.1]}}, "by_cell": {"cell 1": {"search": "5 paths that a learned potential proposed, 405 pulls and 14 bands met 186 sites and 46 converged saddles, in 18,025 force calls, of which the last 324 gained little or nothing.", "barrier_eV": {"r²SCAN": 3.54, "r²SCAN+rVV10": 3.52, "PBEsol": 3.25, "HSE06": 3.61, "DD-PBE0": 3.62, "r²SCAN in VASP 6.6.1": 3.54}, "r²SCAN": {"lowest_site": {"film's_bonds_changed": {"broken": {"Zn–O": 8, "Sn–O": 1}, "made": {"Zn–O": 5, "Sn–O": 2}}, "neighbours_Å": "O 2.34, O 2.38, O 2.56, O 2.67", "guest's_Bader_charge_e": 1.46, "cell's_moment_μB": 0, "film's_strain_energy_eV": 2.6}, "highest_top": {"distance_from_the_lowest_site_Å": 4.9, "film's_bonds_changed_since_then": {"broken": {"Zn–O": 12, "Sn–O": 2}, "made": {"Zn–O": 11, "Sn–O": 1}}, "neighbours_Å": "O 2.31, O 2.34, O 2.36, O 2.38, O 2.62, O 2.65, Zn 2.65", "guest's_Bader_charge_e": 1.48, "cell's_moment_μB": 0, "highest_filled_level": {"over_the_film's_valence_edge_eV": -0.5, "share_on_the_guest": 0.14}, "film's_strain_energy_eV": 5.21, "atoms_within_3.6_Å_of_the_guest_xyz": "O -1.86 1.38 0.03; O 0.43 1.25 1.93; O 1.53 -1.56 0.88; O -1.57 -1.64 0.75; O 1.90 0.15 -1.80; O -0.46 -1.88 -1.80; Zn -1.13 -0.17 -2.39; Zn 1.85 -0.16 2.26; Zn 2.73 -1.13 -0.56; O 2.67 1.38 0.41; Zn -1.68 1.64 1.96; O -0.65 1.80 -2.53; Sn -1.09 -3.15 -0.39; Zn -1.26 3.12 -0.97; Sn 1.59 2.87 1.25"}, "hops": [{"top_eV": 2.96, "neighbours_at_the_top_Å": "O 2.23, O 2.32, O 2.33, O 2.59, Zn 3.02", "next_site_eV": 1.65, "neighbours_there_Å": "O 2.21, O 2.22, O 2.37, O 2.40", "guest_moves_Å": 3.2, "film's_largest_move_Å": 3.8, "lesser_sites_passed": 8}, {"top_eV": 3.54, "neighbours_at_the_top_Å": "O 2.31, O 2.34, O 2.36, O 2.38, O 2.62, O 2.65, Zn 2.65", "next_site_eV": 1.68, "neighbours_there_Å": "O 2.29, O 2.34, O 2.42, O 2.61", "guest_moves_Å": 2.7, "film's_largest_move_Å": 4.7, "lesser_sites_passed": 4}, {"top_eV": 2.92, "next_site_eV": 1.21, "neighbours_there_Å": "O 2.18, O 2.21, O 2.37, O 2.46, O 2.48", "guest_moves_Å": 4.9, "film's_largest_move_Å": 4.1, "lesser_sites_passed": 5}, {"top_eV": 3.12, "neighbours_at_the_top_Å": "O 2.11, O 2.27, O 2.28, O 2.43, O 2.55, Zn 2.89", "next_site_eV": 0.8, "neighbours_there_Å": "O 2.13, O 2.17, O 2.23, O 2.29, O 2.31, O 2.41", "guest_moves_Å": 3.1, "film's_largest_move_Å": 3.6, "lesser_sites_passed": 1}, {"top_eV": 3.24, "top_is": "the highest point of a pull or a band, as no saddle converged", "neighbours_at_the_top_Å": "O 2.12, O 2.26, O 2.29", "next_site_eV": 0.84, "guest_moves_Å": 0.1, "film's_largest_move_Å": 0.5}, {"top_eV": 3.18, "top_is": "the highest point of a pull or a band, as no saddle converged", "neighbours_at_the_top_Å": "O 2.13, O 2.38, O 2.39", "next_site_eV": 3.11, "guest_moves_Å": 2.2, "film's_largest_move_Å": 1.2}], "film's_bonds_changed_at_the_end": {"broken": {"Sn–O": 5, "Zn–O": 8}, "made": {"Zn–O": 13, "Sn–O": 3}}, "lasting_change_in_the_film_eV": 1.19}}}, "doubts": ["Some of these results are doubtful; see the notes after them."], "notes_on_the_results": {"doubts": ["In cell 1 the guest leaves the film damaged, so a lower way probably exists, which may be a collective one.", "The search in cell 1 was still finding lower chains or sites near its end.", "In cell 2 the guest leaves the film damaged, so a lower way probably exists, which may be a collective one.", "In the single step over the highest top in cell 2, one of the film's atoms moves 2.2 Å, and the guest only 0.1 Å. That may be what frees the guest, or a lower chain may avoid it."]}, "run_times": ["further relaxations at one charge, in r²SCAN at the searches' cutoff, in our DFT code, 2 runs (106 atoms): 69 to 73 s each on one H100.", "a stretch of the search for hops, in r²SCAN at the searches' cutoff, in our DFT code, 5 runs (106 atoms): 328 to 982 s each on one H100.", "searches for saddles and their ends with a learned potential, and not DFT, 4 runs (106 atoms): 223 to 511 s each on one shared H100.", "saddles from proposed paths, in r²SCAN at the searches' cutoff, in our DFT code, 2 runs (106 atoms): 110 to 162 s each on one H100.", "bands that could complete a lower chain, in r²SCAN at the searches' cutoff, in our DFT code, 2 runs (106 atoms): 49 to 72 s each on one H100.", "single points in r²SCAN, with the search for lower states, in our DFT code, 8 runs (105 to 106 atoms): 103 to 456 s each on 8 vCPUs (AMD EPYC 9755).", "single points in r²SCAN, then r²SCAN+rVV10, then PBEsol, with the search for lower states, in our DFT code, 5 runs (106 atoms): 101 to 189 s each on 8 vCPUs (AMD EPYC 9755).", "single points in HSE06, then DD-PBE0, with the search for lower states, in our DFT code, 5 runs (106 atoms): 18 to 29 s each on one H100.", "relaxations of the film with the guest taken out, in r²SCAN at the searches' cutoff, in our DFT code, 2 runs (105 atoms): 595 to 623 s each on 4 vCPUs (AMD EPYC 9755)."]}